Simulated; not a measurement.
{"formula": "PbFeO(BO3)", "space_group": "Pnma", "property": "the elastic constants, and the bulk, shear and Young's moduli", "method": {"name": "small strains, starting from the crystal as relaxed in LDA", "program": "our DFT code", "run_in": "LDA", "as_run": ["Our DFT code strained the relaxed crystal, in LDA."], "by_quantity": ["bulk modulus: LDA, Hill's mean"], "in_general": "The cell is strained slightly along each independent direction, its atoms are relaxed, and the elastic constants are read from the stresses, in the ground state's own method and magnetic order. The moduli are Hill's means for a dense polycrystal at 0 K. They say how a perfect crystal gives at first, and nothing of when it yields or breaks. Our DFT code, VASP or ABINIT gives the forces and stresses, and our own scripts fit the constants to them. Outside our DFT code they also relax the atoms, and they correct VASP's stress for its cutoff.", "caveats": ["The ground state's runs didn't search the filling of the open d or f shell, so a state of lower energy, perhaps with a gap, may have been missed."]}, "notes": ["Our DFT code strained the relaxed crystal, in LDA."], "structure": {"cell": {"a": 6.529, "b": 5.577, "c": 8.169}, "sites": [["Pb", "4c", 0.0167, 0.25, 0.3639], ["Fe", "4a", 0, 0, 0], ["B", "4c", 0.2683, 0.25, 0.7539], ["O", "4c", 0.1676, 0.25, 0.903], ["O", "4c", 0.3837, 0.25, 0.392], ["O", "8d", 0.1804, 0.5351, 0.1835]], "relaxed_in": "LDA", "starting_structure": "a measured one from the Crystallography Open Database"}, "values": {"bulk_modulus_in_GPa": 124, "shear_modulus_in_GPa": 66, "Young's_modulus_in_GPa": 168}, "notes_on_the_results": {"notes": ["Elastic constants in GPa (atoms relaxed under strains of about 1%, x along a and y in the plane of a and b): C₁₁ = 142, C₁₂ = 71.6, C₁₃ = 114, C₂₂ = 234, C₂₃ = 94.1, C₃₃ = 213, C₄₄ = 101, C₅₅ = 94.2, C₆₆ = 64.9.", "A polycrystal, by Hill's mean: bulk modulus 124 GPa, shear modulus 66.2 GPa, Young's modulus 168 GPa, Poisson's ratio 0.27."]}, "run_times": {"this_calculation": ["Our DFT code, LDA relaxation in a fixed cell for the elastic constants, 7 runs (56 atoms, 240 k-points, spin-polarised): from 12 min (3 steps) to 46 min (8 steps) on 16 vCPUs, summing to 3.9 h.", "Our DFT code, LDA single point for the elastic constants (56 atoms, 240 k-points, spin-polarised): 3.8 min on 16 vCPUs (Intel Xeon).", "Together these used 63 vCPU-hours."]}}